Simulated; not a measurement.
{"material": "Hf0.5Zr0.5O2 with Sr on 3.12% of the cation sites and W on 3.12% of the cation sites, stress-free", "series": ["Hf0.5Zr0.5O2 with 1 X on cation sites and 1 W on cation sites, in a cell of 32 formula units, stress-free: the element X changes", "Fluorite oxides with 1 Sr on cation sites and 1 W on cation sites, in a cell of 32 formula units, stress-free: the host changes", "Hf0.5Zr0.5O2 with n Sr on cation sites and n W on cation sites, in a cell of 32 formula units, stress-free: the number n changes"], "method": "Plane-wave PAW DFT in our DFT code, with static nuclei, in a neutral periodic cell of 32 formula units, Hf15Zr15SrWO64. Structures were searched with the learned potential PET-MAD, which also proposed the steps, and relaxed on r²SCAN+rVV10's forces at the k-point (¼, ¼, ¼). Values in r²SCAN, PBEsol and LDA are each relaxed again in that functional, on its own lattice, and HSE06's are single points on the r²SCAN+rVV10 structures. Energies, gaps and charges are taken on four k-points that include Γ, after a search for lower electronic states, which also tries spin in the main method, and in the others if the gap is narrow. A gap is between the last filled and the first empty level there, a defect's included. The smooth cutoff is centred at 570 eV, or 510 eV in HSE06. The cell's edges are free and its angles held, but for the monoclinic phase's own. The polar phase's long axis is a, its polar and spacer layers alternate along b, and its polar axis is c. Space groups are those of the pure oxides. Each phase was tested for a plateau by relaxing its atoms further, towards 0.001 eV/Å, and then its cell if they moved, and any fall of over 0.5 meV per formula unit was kept. The cations are in one fixed quasi-random arrangement. Coordinations are Hoppe's effective ones, with their weighted bond lengths. The search for the tetragonal phase leans against forms in which Hf and Zr lose their eighth bond, and of two searches for a sevenfold phase, one that keeps it whole is preferred to one that half collapses. Two cells' levels are lined up by the mean electrostatic potential at their O atoms. There is no vibrational, surface or interface energy.", "known_errors": ["The checks against measurements give mean differences, for r²SCAN+rVV10 unless another method is named. Our marks were set beforehand. A value's is in brackets, and changes between compositions or stresses have to be within 50% of their size, with 80% going the right way.", "The polar phase's lattice constants, against measured ones of HfO2 with Ce, Y or Zr and of ZrO2: 0.6% off on 16 values (mark 1%). This met our marks.", "The HSE06 gap, against a film of Hf0.5Zr0.5O2: 6% too high on 1 value (mark 10%). This met our marks.", "The tetragonal phase's energy over the monoclinic's at 0 K, against the heats of that change in hot HfO2 and ZrO2: 28% too high on 2 values (mark 30%); the change is 98% off. This missed our marks.", "Whether the dopants with which one lab found a high remanent polarisation (Y, La, Sr, Ba, Nd, Sm and Er) favour polar over monoclinic HfO2, at 6.25%, more than those with a low one (Al, Ga, In, Mg, Co and Ni): 42 of 42 pairs go the right way. This met our marks. The order within either group wasn't tested.", "Which way HfO2's phases move with more Y, Sr, Ba, Mg or Ce, against experiment: 5 of 6 go the right way. This met our marks. The wrong one is Mg's.", "Other dopants weren't checked, nor the effects of vacancies or strain.", "VASP's r²SCAN+rVV10 differs by 6% on 23 energies (of 36 meV per formula unit on average).", "In undoped crystals, on 33 energies (of 47 meV per formula unit on average), the differences from the RPA are 6% for r²SCAN+rVV10, 33% for r²SCAN, 13% for PBEsol, 35% for LDA and 50% for HSE06.", "A doped cell's stress-free phases are searched twice, the second time harder. So a lower form may remain.", "Another quasi-random arrangement of the dopants changed 84 energies between phases by 24% on average, and 28 meV per formula unit at most."], "doubts": ["Some of these results are doubtful; see the notes after them."], "energy_over_the_polar_phase_meV_per_formula_unit": {"monoclinic (P2₁/c)": {"r²SCAN+rVV10": -29.2, "r²SCAN": -43.9, "PBEsol": -46.4, "LDA": -35.5, "HSE06": -52.4, "methods_agree_on_the_sign": "yes"}, "antipolar orthorhombic (Pbca)": {"r²SCAN+rVV10": -18.3, "r²SCAN": -13.2, "PBEsol": -15.2, "LDA": -18.3, "HSE06": -9.9, "methods_agree_on_the_sign": "yes"}, "tetragonal (P4₂/nmc)": {"r²SCAN+rVV10": 30.8, "PBEsol": 29.9, "LDA": 21.4, "HSE06": 30.2, "methods_agree_on_the_sign": "yes among these, but there is no value in r²SCAN"}}, "lowest_of_these": {"r²SCAN+rVV10": "monoclinic", "r²SCAN": "monoclinic", "PBEsol": "monoclinic", "LDA": "monoclinic", "HSE06": "monoclinic"}, "r²SCAN+rVV10_over_the_polar_phase_in_two_other_quasi_random_arrangements_searched_once_meV_per_formula_unit": [{"monoclinic": -32.4, "antipolar": -19.2, "tetragonal": 17.2, "Pbcn": 56.3}, {"monoclinic": -32.1, "antipolar": -14.1, "tetragonal": 25.4, "Pbcn": 55.8}], "changes": {"from": "Hf0.5Zr0.5O2, stress-free", "the monoclinic (P2₁/c) phase's energy over the polar phase's, in meV per formula unit": {"r²SCAN+rVV10": 9.7, "r²SCAN": 11.8, "PBEsol": 10.0, "LDA": 8.7, "HSE06": 13.2, "methods_agree_on_the_sign": "yes"}, "the antipolar orthorhombic (Pbca) phase's energy over the polar phase's, in meV per formula unit": {"r²SCAN+rVV10": -1.5, "r²SCAN": -0.2, "PBEsol": -1.2, "LDA": -2.4, "HSE06": 0.6, "methods_agree_on_the_sign": "too close to tell"}, "the tetragonal (P4₂/nmc) phase's energy over the polar phase's, in meV per formula unit": {"r²SCAN+rVV10": -23.1, "PBEsol": -20.6, "LDA": -17.8, "HSE06": -24.0, "methods_agree_on_the_sign": "yes among these, but there is no value in r²SCAN"}, "the polar phase's gap, in eV": {"r²SCAN+rVV10": -1.73, "r²SCAN": -1.67, "PBEsol": -1.53, "LDA": -1.6, "HSE06": -1.82, "methods_agree_on_the_sign": "yes"}, "the polar phase's last filled and first empty levels, in eV": {"HSE06": [0.09, -1.73]}}, "phases": {"polar orthorhombic (Pca2₁)": {"search": "PET-MAD relaxed 51 starts, of which 51 kept this phase, and r²SCAN+rVV10 refined 2.", "r²SCAN+rVV10": {"a_b_c_A": [5.264, 5.054, 5.08], "volume_per_cation_site_A3": 33.79, "by_element": {"Sr": {"coordination": 6.8, "bond_A": 2.381, "bader_charge_e": 1.59}, "Hf": {"coordination": 6.7, "bond_A": 2.132, "bader_charge_e": 2.73}, "Zr": {"coordination": 6.6, "bond_A": 2.142, "bader_charge_e": 2.69}, "W": {"coordination": 6.2, "bond_A": 1.969, "bader_charge_e": 3.13}, "O": {"coordination": 3.3, "bond_A": 2.129, "bader_charge_e": -1.34}}, "mean_anion_shifts_from_fluorite_A": {"tetragonal_along_a": 0.357, "polar_along_c": 0.282, "antipolar_along_c": 0.281}, "rms_shift_from_the_pure_phase_A": 0.1}, "r²SCAN": {"a_b_c_A": [5.284, 5.066, 5.096]}, "PBEsol": {"a_b_c_A": [5.255, 5.049, 5.073]}, "LDA": {"a_b_c_A": [5.207, 5.011, 5.03]}, "gap_eV": {"r²SCAN+rVV10": 2.85, "r²SCAN": 2.91, "PBEsol": 2.5, "LDA": 2.45, "HSE06": 3.9}}, "monoclinic (P2₁/c)": {"search": "PET-MAD relaxed 51 starts, of which 51 kept this phase, and r²SCAN+rVV10 refined 2.", "r²SCAN+rVV10": {"a_b_c_A": [5.267, 5.121, 5.22], "angles_deg": [90.0, 90.0, 99.0], "volume_per_cation_site_A3": 34.77, "by_element": {"Sr": {"coordination": 6.8, "bond_A": 2.369, "bader_charge_e": 1.58}, "Hf": {"coordination": 6.7, "bond_A": 2.128, "bader_charge_e": 2.72}, "Zr": {"coordination": 6.7, "bond_A": 2.14, "bader_charge_e": 2.68}, "W": {"coordination": 6.3, "bond_A": 1.974, "bader_charge_e": 3.13}, "O": {"coordination": 3.3, "bond_A": 2.129, "bader_charge_e": -1.34}}}, "r²SCAN": {"a_b_c_A": [5.314, 5.148, 5.215], "angles_deg": [90.0, 90.0, 99.3]}, "PBEsol": {"a_b_c_A": [5.282, 5.126, 5.205], "angles_deg": [90.0, 90.0, 99.5]}, "LDA": {"a_b_c_A": [5.22, 5.078, 5.174], "angles_deg": [90.0, 90.0, 99.3]}, "gap_eV": {"r²SCAN+rVV10": 2.73, "r²SCAN": 2.71, "PBEsol": 2.36, "LDA": 2.36, "HSE06": 3.75}, "last_filled_and_first_empty_levels'_shifts_from_the_polar_phase_eV": {"HSE06": [-0.02, -0.17]}}, "antipolar orthorhombic (Pbca)": {"search": "PET-MAD relaxed 51 starts, of which 51 kept this phase, and r²SCAN+rVV10 refined 2.", "r²SCAN+rVV10": {"a_b_c_A": [5.245, 5.024, 5.08], "volume_per_cation_site_A3": 33.47, "by_element": {"Sr": {"coordination": 6.8, "bond_A": 2.39, "bader_charge_e": 1.59}, "Hf": {"coordination": 6.8, "bond_A": 2.135, "bader_charge_e": 2.73}, "Zr": {"coordination": 6.7, "bond_A": 2.146, "bader_charge_e": 2.69}, "W": {"coordination": 6.5, "bond_A": 1.981, "bader_charge_e": 3.14}, "O": {"coordination": 3.3, "bond_A": 2.132, "bader_charge_e": -1.34}}}, "r²SCAN": {"a_b_c_A": [5.255, 5.039, 5.095]}, "PBEsol": {"a_b_c_A": [5.239, 5.019, 5.073]}, "LDA": {"a_b_c_A": [5.199, 4.98, 5.029]}, "gap_eV": {"r²SCAN+rVV10": 2.77, "r²SCAN": 2.78, "PBEsol": 2.43, "LDA": 2.41, "HSE06": 3.83}, "last_filled_and_first_empty_levels'_shifts_from_the_polar_phase_eV": {"HSE06": [0.0, -0.07]}}, "tetragonal (P4₂/nmc)": {"search": "PET-MAD relaxed 67 starts, of which 36 kept this phase, and r²SCAN+rVV10 refined 5.", "r²SCAN+rVV10": {"a_b_c_A": [5.204, 5.092, 5.078], "volume_per_cation_site_A3": 33.65, "by_element": {"Sr": {"coordination": 7.9, "bond_A": 2.423, "bader_charge_e": 1.59}, "Hf": {"coordination": 6.5, "bond_A": 2.136, "bader_charge_e": 2.74}, "Zr": {"coordination": 6.6, "bond_A": 2.148, "bader_charge_e": 2.7}, "W": {"coordination": 4.3, "bond_A": 1.839, "bader_charge_e": 3.09}, "O": {"coordination": 3.2, "bond_A": 2.128, "bader_charge_e": -1.35}}, "rms_shift_from_the_pure_phase_A": 0.18, "share_of_Hf_and_Zr_with_eight_bonds_of_those_that_vacancies_allow": 0.9}, "PBEsol": {"a_b_c_A": [5.189, 5.086, 5.071]}, "LDA": {"a_b_c_A": [5.124, 5.046, 5.031]}, "gap_eV": {"r²SCAN+rVV10": 3.27, "PBEsol": 2.9, "LDA": 2.84, "HSE06": 4.32}, "last_filled_and_first_empty_levels'_shifts_from_the_polar_phase_eV": {"HSE06": [-0.16, 0.26]}}, "non-polar orthorhombic (Pbcn)": {"search": "PET-MAD relaxed 51 starts, of which 50 kept this phase, and r²SCAN+rVV10 refined 8.", "not_found": "In r²SCAN+rVV10 it relaxed to a structure nearer to the polar phase. It ended 0.10 Å rms from the pure polar phase, with 0 atoms over 0.7 Å from its sites, and 3% of the way to another variant of it. That end lies at +0.0 meV per formula unit from the polar phase."}}, "r²SCAN+rVV10_structure_of_the_polar_phase": {"cell_A": [[10.528, 0.0, 0.0], [0.0, 10.108, 0.0], [0.0, 0.0, 10.16]], "fractional_positions": {"Sr": "0.0093 0.0046 0.0014", "Hf": "0.0180 0.0094 0.4997; 0.9855 0.2391 0.7500; 0.0151 0.5096 0.5012; 0.9802 0.7450 0.2557; 0.2667 0.2417 0.5004; 0.2657 0.7433 0.5025; 0.4888 0.2413 0.2539; 0.4844 0.2393 0.7511; 0.5170 0.5072 0.9990; 0.5179 0.5039 0.5026; 0.4837 0.7431 0.2473; 0.7342 0.0100 0.7510; 0.7649 0.2427 0.0011; 0.7686 0.2406 0.5027; 0.7669 0.7391 0.9967", "Zr": "0.9836 0.2423 0.2520; 0.0129 0.5080 0.9992; 0.9828 0.7412 0.7489; 0.2345 0.0117 0.2512; 0.2345 0.0082 0.7463; 0.2621 0.2383 0.9922; 0.2348 0.5071 0.7511; 0.2701 0.7437 0.9955; 0.5153 0.0089 0.0008; 0.5161 0.0064 0.4994; 0.4875 0.7399 0.7481; 0.7356 0.0119 0.2480; 0.7327 0.5111 0.2506; 0.7352 0.5055 0.7489; 0.7636 0.7435 0.5018", "W": "0.2318 0.5125 0.2495", "O": "0.1397 0.1606 0.1348; 0.1179 0.1472 0.3784; 0.1327 0.1447 0.6209; 0.1301 0.1577 0.8642; 0.0730 0.4234 0.1954; 0.1890 0.4157 0.4186; 0.0682 0.4078 0.6750; 0.1844 0.4137 0.9353; 0.1460 0.6387 0.1331; 0.1162 0.6419 0.3731; 0.1366 0.6416 0.6232; 0.1160 0.6415 0.8768; 0.0762 0.9048 0.2064; 0.1894 0.9144 0.4410; 0.0655 0.9102 0.6789; 0.1973 0.9021 0.9167; 0.3842 0.1193 0.1261; 0.3679 0.1085 0.3761; 0.3846 0.1087 0.6233; 0.3704 0.1019 0.8738; 0.3119 0.3636 0.1937; 0.4340 0.3399 0.4316; 0.3162 0.3394 0.6789; 0.4307 0.3416 0.9291; 0.3800 0.5992 0.1296; 0.3529 0.6020 0.3670; 0.3856 0.6045 0.6199; 0.3701 0.6043 0.8738; 0.3229 0.8449 0.1745; 0.4340 0.8354 0.4272; 0.3207 0.8381 0.6767; 0.4422 0.8347 0.9318; 0.6306 0.1483 0.1259; 0.6174 0.1465 0.3758; 0.6351 0.1443 0.6257; 0.6127 0.1443 0.8760; 0.5641 0.4085 0.1786; 0.6840 0.4079 0.4304; 0.5659 0.4068 0.6788; 0.6796 0.4079 0.9300; 0.6305 0.6452 0.1257; 0.6081 0.6419 0.3763; 0.6344 0.6410 0.6252; 0.6190 0.6430 0.8755; 0.5674 0.9114 0.1830; 0.6838 0.9110 0.4297; 0.5664 0.9103 0.6790; 0.6860 0.9126 0.9315; 0.8707 0.1209 0.1359; 0.8690 0.1067 0.3790; 0.8857 0.1041 0.6247; 0.8542 0.1215 0.8661; 0.8230 0.3546 0.1749; 0.9346 0.3423 0.4317; 0.8191 0.3401 0.6774; 0.9386 0.3374 0.9333; 0.8866 0.6128 0.1249; 0.8638 0.6072 0.3760; 0.8846 0.6048 0.6234; 0.8652 0.5903 0.8752; 0.8201 0.8453 0.1754; 0.9341 0.8387 0.4331; 0.8136 0.8408 0.6779; 0.9242 0.8178 0.9184"}}, "notes_on_the_results": {"doubts": ["In r²SCAN, the tetragonal phase distorted past our own limits for counting it as that phase. It ended 0.30 Å rms from the pure tetragonal phase, with 1 atom over 0.7 Å from its sites, and 36% of the way to the polar phase."]}, "run_times": ["one phase's search with PET-MAD, and its r²SCAN+rVV10 relaxations in our DFT code, 20 runs (96 atoms): 124 to 1,681 s each on 8 vCPUs (AMD EPYC, AMD EPYC 9755, Intel Xeon).", "tighter r²SCAN+rVV10 relaxations of the phases in our DFT code, 14 runs (96 atoms): 57 to 88 s each on 8 vCPUs (AMD EPYC 9755).", "r²SCAN+rVV10 single points in our DFT code, with a search for lower electronic states and Bader charges (96 atoms): 1,645 s on 8 vCPUs (AMD EPYC 9755).", "the phases, bands and saddle relaxed again in r²SCAN, in our DFT code, with steps from PET-MAD (96 atoms): 2,679 s on 8 vCPUs (AMD EPYC 9755).", "tighter r²SCAN relaxations of the phases in our DFT code (96 atoms): 209 s on 8 vCPUs (AMD EPYC 9755).", "r²SCAN single points in our DFT code, with a search for lower electronic states (96 atoms): 690 s on 8 vCPUs (AMD EPYC 9755).", "the phases, bands and saddle relaxed again in PBEsol, in our DFT code, with steps from PET-MAD (96 atoms): 1,914 s on 8 vCPUs (AMD EPYC 9755).", "tighter PBEsol relaxations of the phases in our DFT code (96 atoms): 258 s on 8 vCPUs (AMD EPYC 9755).", "PBEsol single points in our DFT code, with a search for lower electronic states (96 atoms): 218 s on 8 vCPUs (AMD EPYC 9755).", "the phases, bands and saddle relaxed again in LDA, in our DFT code, with steps from PET-MAD (96 atoms): 2,008 s on 8 vCPUs (AMD EPYC 9755).", "tighter LDA relaxations of the phases in our DFT code (96 atoms): 209 s on 8 vCPUs (AMD EPYC 9755).", "LDA single points in our DFT code, with a search for lower electronic states (96 atoms): 138 s on 8 vCPUs (AMD EPYC 9755).", "HSE06 single points in our DFT code, with a search for lower electronic states (96 atoms): 70 s on one H100.", "r²SCAN+rVV10 single points in our DFT code, with a search for lower electronic states, 2 runs (96 atoms): 306 to 313 s each on 8 vCPUs (AMD EPYC 9755)."]}